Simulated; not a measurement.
{"formula": "Co2VSn", "space_group": "Fm-3m", "property": "surface energy and work function", "of": {"face": "(1 0 0)", "termination": "half a plane of Co, with VSn at 1.49 Å beneath it as cut"}, "method": {"name": "r²SCAN on a slab", "program": "dft", "known_error": "In our r²SCAN tests on four faces of Fe and Ni, work functions were 0.25 to 1.0 eV too low, and Fe's mean surface energy matched measurement; other magnets' are untested."}, "notes": ["Those differ slightly, which adds to the error of any difference between the runs, and can by itself fail a check.", "The slab was started in the crystal's magnetic order, and no other was tried at the face.", "The surface stress is rough: in our test on one face of a metal, it went from 0.8 to 1.9 N/m with the mesh and the thickness.", "The moments are sizes, for each element's outermost atoms, however deep those lie. Each is within a sphere whose radius is about 0.4 of its atom's shortest bond, so a change in that bond at the face changes the value by that alone.", "The cut leaves half of one plane on each side, and a face that ends in a whole plane can have very different values.", "The cut breaks 22.4 Co–Co (2.99 Å), 22.4 Co–Sn (2.59 Å), 22.4 Co–V (2.59 Å) and 11.2 V–Sn (2.99 Å) bonds per nm², for the two new faces together.", "The slab is bare and stoichiometric. A learned potential (PET-OMat) chose its cut and starting positions, from which r²SCAN relaxed it. A reconstruction may have been missed, and no other thickness was tried.", "The values leave out spin–orbit coupling.", "The remaining notes are on the crystal's structure and ground state.", "r²SCAN can give a metal moments that are too large, or that the real one lacks, and can choose the wrong order."], "structure": {"cell": {"a": 5.975}, "sites": [["Co", "8c", 0.25, 0.25, 0.25], ["V", "4a", 0, 0, 0], ["Sn", "4b", 0.5, 0.5, 0.5]], "relaxed_in": "r²SCAN", "starting_structure": "a measured one from the Crystallography Open Database", "slab": {"atoms": 32, "thickness_A": 11.9, "surface_cell": {"a": 5.97, "b": 5.97, "gamma": 90.0}}}, "values": {"surface_energy_J_per_m2": 2.27, "work_function_eV": 4.28, "tensile_surface_stress_averaged_over_directions_N_per_m": 1.6, "outer_atoms_move_out_from_slab_middle_A": {"Co": -0.36}, "moment_within_spheres_of_topmost_atoms_μB": {"Co": 0.77, "V": 1.02}, "their_moment_within_spheres_in_the_crystal_μB": {"Co": 1.2, "V": 0.77}}, "ground_state": {"method": "r²SCAN", "program": "dft", "energy_above_hull_meV_per_atom": 0, "magnetic_order": "ferromagnetic"}, "notes_on_the_results": {"notes": ["Another cut of this face gives 2.16 J/m², as the mean of its two sides."]}, "run_times": {"this_property": ["The learned potential PET-OMat, first guess at the structure, which DFT may not use (4 atoms): 11 s on 4 vCPUs (AMD EPYC).", "The learned potential PET-OMat, screening and relaxations of candidate slabs, 3 runs (at most 96 atoms): from 21 s (1 face) to 97 s (7 faces) on 16 vCPUs, summing to 2.6 min.", "r²SCAN relaxation in a fixed cell, with its SCF unconverged (20 atoms, 63 k-points, spin-polarised, cell with vacuum): 4.4 min on 16 vCPUs (AMD EPYC).", "r²SCAN relaxation in a fixed cell, 4 runs (spin-polarised, cell with vacuum): from 83 s (12 atoms, 81 k-points, 4 steps) to 27 min (20 atoms, 63 k-points, 7 steps) on 16 vCPUs (AMD EPYC), summing to 39 min.", "r²SCAN single point (20 atoms, 130 k-points, spin-polarised, cell with vacuum): 3.7 min on 16 vCPUs (AMD EPYC).", "r²SCAN single point, 3 runs (4 atoms, spin-polarised): from 77 s (3,211 k-points) to 4.9 min (4,030 k-points) on 4 vCPUs (AMD EPYC), summing to 8.3 min.", "r²SCAN single point, 6 runs (spin-polarised): from 25 s (16 atoms, 169 k-points, cell with vacuum) to 2.4 min (32 atoms, 100 k-points, cell with vacuum) on 16 vCPUs (AMD EPYC), summing to 7.9 min.", "r²SCAN relaxation in a fixed cell (32 atoms, 49 k-points, spin-polarised, cell with vacuum, 5 steps): 1.8 min on 16 vCPUs (AMD EPYC).", "Together these used 16 vCPU-hours.", "These runs were for 5 cuts of its faces together."]}}